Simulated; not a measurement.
{"formula": "K2NpBr4Cl2", "space_group": "C2/m", "property": "magnetic ground state among collinear orders", "method": {"name": "r²SCAN+U (U = 1 eV on Np)", "program": "dft", "known_error": "Our tests don't give its error for the magnetic order of a compound of Np or Pu, and it can choose the wrong order, or give one to a crystal that really has none."}, "notes": ["The moments are spins alone, and a site's is that within a sphere whose radius is about 0.4 of its atom's shortest bond.", "The values with spin–orbit coupling rest on a further run, with no atom moved and the spins started along c. All the others leave it out. A small change in an actinide's spin doesn't show that the coupling matters little.", "The moments on neptunium are the spins alone, without the orbital moment, which opposes the spin and is usually as large or larger. The real moments on neptunium, and their order, may be quite different, or they may vanish."], "caution": "Some of these results are doubtful; see the notes after them.", "structure": {"cell": {"a": 12.936, "b": 7.682, "c": 7.722, "beta": 125.97}, "sites": [["K", "4i", 0.2444, 0, 0.7432], ["Np", "2a", 0, 0, 0], ["Br", "8j", 0.0484, 0.2526, 0.2956], ["Cl", "4i", 0.2395, 0, 0.1464]], "relaxed_in": "r²SCAN+U (U = 1 eV on Np)", "starting_structure": "a calculated one from the Alexandria database"}, "values": {"magnetic_order": "ferromagnetic", "kind_of_order_is_decided_in_this_method": false, "net_moment_μB_per_formula_unit": 3.0, "magnetisation_T": 0.11, "site_moments_μB": {"Np": 2.9}, "with_spin_orbit": {"sizes_of_spin_moments_μB": {"Np": 2.75}, "net_spin_moment_μB_per_formula_unit": 2.88}, "without_it_on_the_same_k_points": {"sizes_of_spin_moments_μB": {"Np": 2.9}, "net_spin_moment_μB_per_formula_unit": 3.0}, "list_of_orders": [{"order": "spins opposed in half of the Np–Np pairs at 7.52 Å and half at 7.59 Å", "energy_meV_per_magnetic_atom": -1.2}, {"order": "spins opposed in all of the Np–Np pairs at 7.52 Å and none at 7.59 Å", "energy_meV_per_magnetic_atom": -0.1}, {"order": "spins opposed in none of the Np–Np pairs at 7.52 Å and all at 7.59 Å", "energy_meV_per_magnetic_atom": -0.1}, {"order": "spins opposed in all of the Np–Np pairs at 7.52 Å and all at 7.59 Å", "energy_meV_per_magnetic_atom": -0.1}, {"order": "parallel spins", "energy_meV_per_magnetic_atom": 0}]}, "ground_state": {"method": "r²SCAN+U", "program": "dft", "energy_above_hull_meV_per_atom": 16}, "notes_on_the_results": {"notes": ["By their coarse meshes of k-points, the list's energies can be several meV off.", "The magnetic order is undecided, since the lowest states are too close to rank with confidence. One of them has opposed spins and no net moment, and the values are for another. The spins lie 7.5 Å or more apart and hardly couple, so they would be paramagnetic at all but the lowest temperatures.", "No state is clearly lower than this one, of those found from six collinear starts. The list's distances and energies, per Np, are from rougher runs with fewer k-points, on the structure relaxed from parallel spins. With the full k-points, and relaxed only where that promised a gain, the best other state lies 0.3 meV per Np lower. That is so slight that parallel spins are shown by convention. The gap depends on the order: in r²SCAN+U and on the same k-points, another state, with opposed spins and no net moment, has a gap that is 0.15 eV wider. The list leaves out the state without moments, which lies at +2687.", "The electrons with a U may settle in several states, and this is the lowest that a search found in this cell. A run that starts from free atoms' orbitals, with high parallel spins, ends instead in another insulating state. That lies 20 meV per atom above the lowest state that a search of the orbitals finds, with both on a starting guess that a learned potential had relaxed and DFT hadn't."]}}